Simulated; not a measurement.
{"formula": "La4RhPt3", "space_group": "Pmm2", "property": "relaxed structure and formation energy", "method": {"name": "r²SCAN", "program": "our DFT code", "known_error": "On alloys and other crystals with few anions or none in our tests, it missed measured formation enthalpies by 0.05 eV per atom and volumes by 1.5% on average. Its competing phases and elements may have used any of our builds. Put on one zero, their energies agreed within 0.13 meV per atom in nine of ten, but about one magnetic run in fifty ended in another state."}, "notes": ["A learned potential took the relaxation's first steps, and DFT finished it. No distortion of lower symmetry was looked for, except any that an order of spins or orbitals brings, so the crystal may be unstable against one.", "The values with spin–orbit coupling rest on a further run, with no atom moved. All the others leave it out. In our tests on six compounds, our DFT code and VASP differed by 0.01 eV per atom on average in the coupling's effect on the formation energy.", "The hull is built from a list of measured and predicted phases of these elements, in the same method. Most of those were relaxed by a learned potential and then loosely by DFT, which in a few left the potential's cell as it was.", "In our tests the cohesive energies of 22 transition metals missed by 0.4 eV per atom on average, and a compound carries its elements' errors in proportion.", "The states at the Fermi level are averaged over about 0.1 eV.", "A label such as La1 counts that element's sites, in the structure's order.", "The formation energy is relative to double hcp La, fcc Rh and fcc Pt.", "Our list of phases has no other structure of this formula, so none was compared."], "structure": {"cell": {"a": 3.991, "b": 4.49, "c": 11.101}, "sites": [["La", "1a", 0, 0, 0], ["La", "1b", 0, 0.5, 0.2795], ["La", "1c", 0.5, 0, 0.5131], ["La", "1d", 0.5, 0.5, 0.7808], ["Rh", "1a", 0, 0, 0.7435], ["Pt", "1b", 0, 0.5, 0.5571], ["Pt", "1c", 0.5, 0, 0.2355], ["Pt", "1d", 0.5, 0.5, 0.0558]], "relaxed_in": "r²SCAN", "before_relaxation": {"source": "a calculated one from the Alexandria database", "space_group": "Pmm2", "cell": {"a": 3.998, "b": 4.505, "c": 11.132}, "sites": [["La", "1a", 0, 0, 0], ["La", "1b", 0, 0.5, 0.2772], ["La", "1c", 0.5, 0, 0.511], ["La", "1d", 0.5, 0.5, 0.7781], ["Rh", "1a", 0, 0, 0.7401], ["Pt", "1b", 0, 0.5, 0.5543], ["Pt", "1c", 0.5, 0, 0.2349], ["Pt", "1d", 0.5, 0.5, 0.0533]]}}, "values": {"formation_energy_eV_per_atom": -1.153, "energy_above_hull_meV_per_atom": 5, "cohesive_energy_eV_per_atom": 5.93, "band_gap_eV": 0.0, "states_at_fermi_level_per_eV_per_atom": 0.67, "unenhanced_sommerfeld_coefficient_mJ_per_K2_per_mol_of_atoms": 1.59, "density_g_per_cm3": 10.38, "volume_Å3_per_atom": 24.86, "magnetic_order": "none", "formation_energy_with_spin_orbit_eV_per_atom": -1.122, "band_gap_with_spin_orbit_eV": 0.0, "states_at_fermi_level_with_spin_orbit_per_eV_per_atom": 0.65, "dimensions_of_bonding": 3, "is_polar": true, "nearest_neighbours_Å": {"La–Rh": 2.85, "Pt–Pt": 3.0, "La–Pt": 3.04}, "neighbours": {"La1": "1 Rh at 2.85 Å, 6 Pt (4 at 3.07 and 2 at 3.29 Å) and 8 La (2 at 3.83, 4 at 3.87 and 2 at 3.99 Å)", "La2": "7 Pt (4 at 3.04, 1 at 3.08 and 2 at 3.19 Å) and 8 La (2 at 3.83, 4 at 3.97 and 2 at 3.99 Å)", "La3": "5 Pt (4 at 3.04 and 1 at 3.08 Å), 2 Rh at 3.24 Å and 8 La (2 at 3.73, 4 at 3.97 and 2 at 3.99 Å)", "La4": "4 Rh at 3.03 Å, 3 Pt (1 at 3.05 and 2 at 3.19 Å) and 8 La (2 at 3.73, 4 at 3.87 and 2 at 3.99 Å)", "Rh": "7 La (1 at 2.85, 4 at 3.03 and 2 at 3.24 Å) and 2 Pt at 3.05 Å", "Pt1": "7 La (4 at 3.04, 1 at 3.08 and 2 at 3.19 Å) and 2 Rh at 3.05 Å", "Pt2 and Pt3": "2 Pt at 3.00 Å and 7 La at 3.04 to 3.29 Å"}, "shortest_distances_of_other_pairs_Å": {"Rh–Rh": 3.99}, "lowest_mixture_of_other_formulas": [{"formula": "LaPt", "space_group": "Cmcm", "share_of_atoms": 0.75, "formation_energy_eV_per_atom": -1.273, "structure_is_from": "the Materials Project"}, {"formula": "LaRh", "space_group": "P6_3/mmc", "share_of_atoms": 0.25, "formation_energy_eV_per_atom": -0.812, "structure_is_from": "Alexandria"}], "energy_above_that_mixture_meV_per_atom": 5}, "notes_on_the_results": {"notes": ["The relaxed crystal is itself among the listed phases, one from Alexandria.", "No lower state came from starting with parallel or opposed spins."]}, "run_times": {"relaxation_and_ground_state": ["The learned potential PET-MAD, first guess at the structure, which DFT may not use (8 atoms): 8 s on 4 vCPUs (AMD EPYC).", "Our DFT code, r²SCAN single point, 13 runs (8 atoms): from 15 s (168 k-points, light settings) to 37 s (168 k-points, spin-polarised, light settings) on 4 vCPUs, summing to 6.8 min.", "Our DFT code, r²SCAN relaxation (8 atoms, 192 k-points, 5 steps): 13 s on 16 vCPUs (AMD EPYC).", "Our DFT code, r²SCAN single point with band energies (8 atoms, 240 k-points, bands at 225 k-points): 22 s on 16 vCPUs (AMD EPYC).", "Our DFT code, r²SCAN single point with density of states (8 atoms, 120 k-points, 960-point k-mesh for the density of states): 15 s on 16 vCPUs (AMD EPYC).", "Our DFT code, r²SCAN+SOC single point with density of states (8 atoms, 120 k-points, 960-point k-mesh for the density of states): 50 s on 16 vCPUs (AMD EPYC).", "Together these used 54 vCPU-minutes."]}}